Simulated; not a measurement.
{"property": "capture of carriers at a defect's level", "host": "monoclinic HfO₂", "formula": "HfO2", "space_group": "P2_1/c", "defect": "Y on a site of Hf next to an interstitial Cu", "symbol": "Y_Hf–Cu_i", "level": "(+2/+1)", "series": ["Capture at the levels of Y_Hf–Cu_i in monoclinic HfO₂", "Capture at the (+2/+1) level of Y_Hf in monoclinic HfO₂, alone and with a neighbouring defect", "Capture at the (+2/+1) level of Cu_i in monoclinic HfO₂, alone and with a neighbouring defect"], "method": "Every value is calculated by DFT, and not measured, in our plane-wave PAW DFT code. Each is under its method's name: the screened hybrid HSE06; DD-r²SCAN, which is r²SCAN with a share of 1/ε∞ = 0.22 of unscreened exact exchange; the middle-range hybrid HISS; or plain r²SCAN, whose gap is too narrow. The cell has 144 sites, on r²SCAN's lattice, with one mean-value k-point and smooth cutoffs centred on 510 eV (HSE06 and HISS) and 540 eV (DD-r²SCAN and r²SCAN). Each charge's start came from a search of many sites, shapes and spins in r²SCAN and HSE06, on an earlier build. HSE06 relaxed those starts. To find two states that a downhill path joins, one charge's structure is then given the other charge and relaxed. Each method relaxed both states at those spins, and followed each along the line through the minima, with closed shells kept unpolarised. Lower electronic states were searched for at both minima's structures, and not at the other points. The points take a looser SCF tolerance than the default, which moved a test's energy by under 0.2 meV. Where the carrier leaves its orbital on the defect, the difference of the two curves is extended as a straight line. Levels have Kumagai and Oba's correction (Phys. Rev. B 89, 195205), and count from that method's own band edges. The ions beyond the cell are added, as a second vibration that a point charge displaces, to the relaxation energies, Huang–Rhys factors, light, barriers and cross-sections. Cross-sections follow Alkauskas, Yan and Van de Walle (Phys. Rev. B 90, 075202), on each method's anharmonic curves. All take HSE06's electron–phonon coupling with the bands within 26 meV of the edge, uncorrected for the cell's charge, and a point charge's Sommerfeld factor at HSE06's harmonic mean mass. That analysis is by our own code. There is no spin–orbit coupling, dispersion term, vibrational entropy or narrowing of the gap by vibrations.", "lab_check": {"result": "This kind missed most of the marks that were set before it was compared with measurements. Only its levels passed. The figures are HSE06's, mostly for Si, Ge and GaN, and no gate oxide or silicon nitride was checked.", "levels": "Passed in HSE06 and DD-r²SCAN, and missed in the other two. 55 of 57 were found, and missed by 0.13 eV on average (10% of the gap), and by up to 0.67. DD-r²SCAN's missed by 0.13, HISS's by 0.18 and r²SCAN's by 0.28. Differences within a host missed by 0.14 eV, which is 90% of their mean size, though those over 0.2 eV had the right sign in 93% of pairs. The only three in oxides (Ga₂O₃ and ZnO) were all about 0.4 eV too shallow (34 to 71% of their depth). HSE06's gaps of GaN and AlN are 8% too narrow, and the other hybrids' 5 to 16% too wide. Oxides' gaps may be further off.", "relaxation_energies": "Missed. 20 were too large by 0.17 eV on average (53% of the measured mean), as an offset and not a factor, and the other hybrids' were larger still. In GaN about 0.07 eV of that comes from how the measured ones are defined. Changes within a host were good to 28%, and those over 0.1 eV had the right sign in 96% of pairs. Ten phonon energies were 37% too low, largely as they leave out the ions beyond the cell.", "light": "Missed. All 16 energies were too low, by 0.45 eV on average (17%; DD-r²SCAN's missed by 12% and HISS's by 11%) and by up to 1.3 in ZnO, though changes over 0.2 eV within a host all had the right sign. Ten widths in GaN were within 11% on average, but their order was unreliable.", "cross_sections": "Missed badly. 30 of 44 got a value. The 16 that release under three times their relaxation energy were off by a median factor of 10, and by up to 10⁵. The other 14 were off by a median factor of about 6,000, and by up to 10¹⁰ or more, nearly all too low, as were all 7 at attractive centres.", "barriers": "Missed. The cross-sections' own had a value for only 11, which missed by 0.02 eV on average, or as much as their size. Of the 16 classical barriers on the curves, 8 were under 0.1 eV, and the rest were 0.12 to 2.3 eV. So a high barrier or a small cross-section here doesn't show that the real capture is slow."}, "known_error": "A random sample, of 69 levels of 25 defects, was repeated in HSE06 in a cell about twice as large, at one k-point. In gaps over 2 eV the levels moved by 0.3% of the gap on average, the relaxation energies by 1.5% of their mean and the barriers by 5% of theirs. In narrower gaps those were 1.3%, 7% and 27%, the last mostly in a few cases. Cross-sections typically moved under twofold, but at worst by over 10⁵ (in Ge). By the later, fuller set of those repeats, about one in nine distances between the minima, and one in seven Huang–Rhys factors, moved by 10% or more. Searching 26 crossings in all coordinates changed their barriers by about 20% of their mean, and lowered 5 by over 0.1 eV. In a small cell, VASP's HSE06 repeated 172 sums of the two relaxation energies to 0.3% of their mean in the wider gaps, and to 0.5% in the narrower. In one more it ended in another electronic state, and was 55% higher. A barrier that rests on an extended curve is rough. Searching 61 defects again, with three times the random moves, found a lower state at 7 of their 183 stable charges (4%).", "definitions": "Q is the mass-weighted distance along the straight line from the higher charge's minimum (x = 0) to the lower's (x = 1). A charge's relaxation energy is its energy at the other's structure above its own minimum. Its phonon energy is from the cell's curvature along Q about that minimum, and its Huang–Rhys factor counts the phonons in its relaxation. A barrier on the curves is the least classical energy at which the two states meet, with the carrier at its band's edge. Tunnelling or a crossing off the line can make a real activation energy far lower, and a repulsive centre's field adds to it. Marcus's is (released − λ)²/4λ, for the mean relaxation energy λ, where the two are within twofold. A capture is inverted if it releases more than the final charge's relaxation energy. Light's energies are vertical ones, between the level and that band's edge. They're given where they lie in the gap and both charges keep the carrier on the defect, and don't show that it glows. A width is at half height, for a Gaussian. It takes one vibration along the line for all those in the cell, and so is narrower than they would give wherever soft and stiff ones both take part. A cross-section is for direct capture by many phonons alone, into one final structure, and is the coefficient over √(3kT/m), with the density-of-states mass. It leaves out capture through excited or hydrogen-like states, other vibrations, Auger capture and light, so a real one can be far larger. The carrier is taken to be in its band, though many oxides trap holes by themselves. A host's atom between the sites, with an empty site beside it, has sometimes just swung aside by about 1 Å, with its bonds whole. A small v is a vacancy.", "notes_with_values_in_HSE06_unless_they_name_another_method": ["In this host HSE06 traps a hole with no defect, about 0.11 eV from its band's edge. So a defect binds one only by as much as its level is deeper than that."], "band_gap_eV": {"HSE06": 5.72, "DD-r²SCAN": 6.58, "HISS": 6.58, "r²SCAN": 4.59}, "level_above_valence_band_eV": {"HSE06": 0.87, "DD-r²SCAN": 1.18, "HISS": 1.15, "r²SCAN": 0.54}, "distance_between_the_minima_u½Å": {"HSE06": 2.05, "DD-r²SCAN": 2.06, "HISS": 2.06, "r²SCAN": 1.95}, "longest_move_of_an_atom_Å": {"HSE06": 0.11, "DD-r²SCAN": 0.11, "HISS": 0.12, "r²SCAN": 0.1}, "part_of_each_relaxation_energy_from_ions_beyond_the_cell_eV": 0.28, "states": [{"charge": 2, "net_spin_μB": 0, "structure_in_HSE06": "One Cu lies between the sites, with 4 O at 1.80 to 1.81 Å and 2 Hf at 2.58 to 2.59 Å. One Y lies on a 7-fold site of Hf, with 7 O at 2.15 to 2.34 Å. Those two atoms are 3.04 Å apart.", "relaxation_energy_eV": {"HSE06": 1.01, "DD-r²SCAN": 1.05, "HISS": 1.13, "r²SCAN": 0.8}, "phonon_energy_meV": {"HSE06": 40, "DD-r²SCAN": 41, "HISS": 43, "r²SCAN": 37}, "Huang_Rhys_factor": {"HSE06": 21.0, "DD-r²SCAN": 22.0, "HISS": 23.0, "r²SCAN": 17.0}}, {"charge": 1, "net_spin_μB": 1, "structure_in_HSE06": "One Cu lies between the sites, with 4 O at 1.90 to 1.92 Å and 2 Hf at 2.55 Å. One Y lies on a 7-fold site of Hf, with 7 O at 2.15 to 2.33 Å. Those two atoms are 3.00 Å apart.", "relaxation_energy_eV": {"HSE06": 1.12, "DD-r²SCAN": 1.16, "HISS": 1.24, "r²SCAN": 0.97}, "phonon_energy_meV": {"HSE06": 40, "DD-r²SCAN": 40, "HISS": 42, "r²SCAN": 38}, "Huang_Rhys_factor": {"HSE06": 25.0, "DD-r²SCAN": 25.0, "HISS": 26.0, "r²SCAN": 22.0}}], "electron_capture": {"reaction": "Y_Hf–Cu_i(+2) + e⁻ → Y_Hf–Cu_i(+1)", "centre": "attractive", "energy_released_eV": {"HSE06": 4.85, "DD-r²SCAN": 5.4, "HISS": 5.42, "r²SCAN": 4.04}, "barrier_rests_on_an_extended_curve_in": "r²SCAN", "barrier_on_the_curves_eV": {"HSE06": "over 2.5", "DD-r²SCAN": "over 2.5", "HISS": "over 2.5"}, "Marcus's_barrier_eV": {"HSE06": "over 2.5", "DD-r²SCAN": "over 2.5", "HISS": "over 2.5", "r²SCAN": "over 2.5"}, "emitted_light_eV": {"HSE06": 3.73, "DD-r²SCAN": 4.24, "HISS": 4.18, "r²SCAN": 3.08}, "its_width_at_0_K_eV": {"HSE06": 0.58, "DD-r²SCAN": 0.59, "HISS": 0.62, "r²SCAN": 0.54}, "absorbed_light_that_frees_the_carrier_eV": {"DD-r²SCAN": 6.46, "HISS": 6.55}, "doubts_on_the_cross_section": "In HSE06 the capture releases over three times its relaxation energy, where one vibration gives far too little, and other routes usually take over. An attractive centre often captures much faster through its hydrogen-like states.", "direct_multiphonon_cross_section_at_300_K_cm²": {"HSE06": "under 1e-24", "DD-r²SCAN": "under 1e-24", "HISS": "under 1e-24", "r²SCAN": "under 1e-24"}, "in_HSE06": {"coupling_eV_per_u½Å": 0.0005, "coupling_taken_at": "Y_Hf–Cu_i(+1)", "Sommerfeld_factor_at_300_K": 21.0}}, "hole_capture": {"reaction": "Y_Hf–Cu_i(+1) + h⁺ → Y_Hf–Cu_i(+2)", "centre": "repulsive", "energy_released_eV": {"HSE06": 0.87, "DD-r²SCAN": 1.18, "HISS": 1.15, "r²SCAN": 0.54}, "barrier_on_the_curves_eV": {"HSE06": 0.01, "DD-r²SCAN": 0.0, "HISS": 0.0, "r²SCAN": 0.03}, "Marcus's_barrier_eV": {"HSE06": 0.01, "DD-r²SCAN": 0.0, "HISS": 0.0, "r²SCAN": 0.03}, "emitted_light_eV": {"DD-r²SCAN": 0.12}, "absorbed_light_that_frees_the_carrier_eV": {"HSE06": 1.99, "DD-r²SCAN": 2.34, "HISS": 2.4, "r²SCAN": 1.51}, "direct_multiphonon_cross_section_at_300_K_cm²": {"HSE06": 2.1e-17, "DD-r²SCAN": 2.5e-17, "HISS": 2.6e-17, "r²SCAN": 1.1e-17}, "its_range_among_the_hybrids_in_decades": 0.1, "in_HSE06": {"coupling_eV_per_u½Å": 0.034, "coupling_taken_at": "Y_Hf–Cu_i(+2)", "Sommerfeld_factor_at_300_K": 0.0014, "coefficient_at_300_K_cm³_per_s": 1.4e-10, "cross_section_cm²": {"150 K": 3.3e-18, "450 K": 4.6e-17}, "its_activation_energy_near_300_K_eV": 0.06}}, "agreement_between_methods": {"the_level_lies": {"in the gap's lower half": "HSE06, DD-r²SCAN, HISS and r²SCAN"}, "the_lower_barrier_on_the_curves_is": {"the hole's": "HSE06, DD-r²SCAN, HISS and r²SCAN"}, "the_electron's_capture_is": {"inverted": "HSE06, DD-r²SCAN, HISS and r²SCAN"}, "the_hole's_capture_is": {"not inverted": "HSE06 and r²SCAN", "inverted": "DD-r²SCAN and HISS"}, "range_of_λ_among_the_hybrids_as_percent_of_its_mean": 11}, "atoms_in_HSE06": {"orbital_that_takes_the_carrier": "By Löwdin's projections at x = 0.5 and one k-point, which can make like atoms differ, it has 37% on Cu1 (mostly d), 14% on O1 (mostly p), 14% on O3 (mostly p), 13% on O2 (mostly p) and 13% on O4 (mostly p), and 1% on the half of the atoms that is furthest from the defect.", "bonds_and_near_distances_that_change_most_Å_from_+2_to_+1": ["Hf3–O3 2.291 → 2.180", "O4–Cu1 1.814 → 1.919", "O2–Cu1 1.807 → 1.909", "O1–Cu1 1.799 → 1.899", "O3–Cu1 1.810 → 1.907", "Hf4–O4 2.306 → 2.211"], "columns": "atom | place at x = 0, in Å from the defect's middle | move to x = 1, in Å | moments at x = 0 and 1, in μB | Bader charges likewise", "nearest_atoms": ["Cu1 | -0.64 1.26 -0.56 | 0.01 -0.01 0.00 | 0.00 0.64 | 1.24 1.09", "Y1 | 0.64 -1.26 0.56 | -0.01 0.02 -0.01 | 0.00 0.00 | 2.27 2.26", "O1 | -0.22 -0.29 -1.36 | 0.04 -0.09 -0.06 | 0.00 0.08 | -1.21 -1.32", "O2 | -1.10 2.82 0.22 | -0.04 0.08 0.04 | 0.00 0.09 | -1.22 -1.32", "O3 | -0.68 0.51 1.09 | 0.01 -0.03 0.10 | 0.00 0.08 | -1.22 -1.33", "O5 | -1.23 -2.25 0.19 | 0.01 -0.01 0.00 | 0.00 0.00 | -1.37 -1.37", "O6 | 1.33 -2.71 2.03 | 0.00 0.00 0.00 | 0.00 0.00 | -1.41 -1.41", "O7 | 1.76 -2.77 -0.70 | 0.00 -0.01 0.00 | 0.00 0.00 | -1.41 -1.41", "O8 | 1.71 -0.05 2.20 | 0.02 -0.01 0.01 | 0.00 0.00 | -1.42 -1.42", "O9 | 2.26 0.00 -0.57 | 0.01 0.01 0.01 | 0.00 0.00 | -1.41 -1.41", "Hf1 | -2.59 1.45 1.13 | 0.06 0.01 0.00 | 0.00 0.00 | 2.72 2.72", "Hf2 | 1.32 0.99 -2.23 | -0.05 -0.01 0.00 | 0.00 0.00 | 2.72 2.72", "O10 | 1.68 2.47 -0.69 | -0.01 0.00 0.00 | 0.00 0.00 | -1.41 -1.41", "Hf3 | 0.17 1.08 3.14 | -0.02 -0.03 -0.01 | 0.00 0.01 | 2.78 2.78", "Hf4 | -1.44 1.37 -4.25 | 0.01 0.03 0.01 | 0.00 0.01 | 2.79 2.78"]}, "curves_in_HSE06": {"columns": "x | Q in u½Å | the cell's energy in eV above its own minimum, of Y_Hf–Cu_i(+2) | of Y_Hf–Cu_i(+1). Brackets mark a point that the curve leaves out, as one charge's electrons are changing their state there or before it, and a dash one that wasn't obtained.", "points": ["-1.64 | -3.36 | 2.622 | 6.593", "-1.23 | -2.53 | 1.419 | 4.586", "-0.83 | -1.71 | 0.617 | 2.993", "-0.42 | -0.87 | 0.153 | 1.753", "0.00 | 0.00 | 0.000 | 0.841", "0.25 | 0.51 | 0.049 | 0.465", "0.50 | 1.03 | 0.192 | 0.204", "0.75 | 1.54 | 0.420 | 0.050", "1.00 | 2.05 | 0.724 | 0.000", "1.42 | 2.91 | 1.370 | 0.134", "1.88 | 3.87 | 2.225 | 0.591", "2.37 | 4.87 | (3.164) | 1.392", "2.89 | 5.94 | – | 2.590"]}, "host_crystal": {"primitive_cell_Å": ["5.1136 0.0000 -0.0068", "0.0000 5.1816 0.0000", "-0.8647 0.0000 5.2237"], "supercell_matrix": [[-1, 2, -1], [1, 2, 1], [2, -1, -1]], "nearest_image_Å": 12.4, "means_over_directions_in_r²SCAN": {"optical_permittivity": 4.55, "static_permittivity": 17.6, "mean_longitudinal_optical_phonon_meV": 83}, "masses_of_one_band_and_valley_in_HSE06": {"electron": {"density_of_states": 1.6, "harmonic_mean": 1.3}, "hole": {"density_of_states": 3.1, "harmonic_mean": 2.7}}}, "run_times": ["HSE06 relaxation and search for lower electronic states in our DFT code, 3 runs (145 atoms): 33 to 47 s each on one H100.", "HSE06 in our DFT code: both charges' relaxations, the points of both curves, and the searches for lower electronic states (145 atoms): 258 s on one H100.", "HSE06 relaxation of the perfect supercell, and band edges in the primitive cell, in our DFT code (144 atoms): 19 s on one H200.", "HSE06 electron–phonon couplings with the band edges in our DFT code (145 atoms): 169 s on one H100.", "DD-r²SCAN in our DFT code: both charges' relaxations, the points of both curves, and the searches for lower electronic states (145 atoms): 330 s on one H100.", "DD-r²SCAN relaxation of the perfect supercell, and band edges in the primitive cell, in our DFT code (144 atoms): 17 s on one H200.", "HISS in our DFT code: both charges' relaxations, the points of both curves, and the searches for lower electronic states (145 atoms): 374 s on one H100.", "HISS relaxation of the perfect supercell, and band edges in the primitive cell, in our DFT code (144 atoms): 49 s on one H200.", "r²SCAN in our DFT code: both charges' relaxations, the points of both curves, and the searches for lower electronic states (145 atoms): 1,530 s on 32 vCPUs (Intel Xeon 6975P-C).", "r²SCAN relaxation of the perfect supercell, and band edges in the primitive cell, in our DFT code (144 atoms): 20 s on 32 vCPUs (AMD EPYC)."]}